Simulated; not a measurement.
{"formula": "Sr", "space_group": "Fm-3m", "property": "the elastic constants, and the bulk, shear and Young's moduli", "method": {"name": "small strains, starting from the crystal as relaxed in revPBE+D3", "program": "our DFT code", "run_in": "revPBE+D3", "as_run": ["Our DFT code strained the relaxed crystal, in revPBE+D3."], "in_general": "The cell is strained slightly along each independent direction, its atoms are relaxed, and the elastic constants are read from the stresses, in the ground state's own method and magnetic order. The moduli are Hill's means for a dense polycrystal at 0 K. They say how a perfect crystal gives at first, and nothing of when it yields or breaks. Our DFT code, VASP or ABINIT gives the forces and stresses, and our own scripts fit the constants to them. Outside our DFT code they also relax the atoms, and they correct VASP's stress for its cutoff."}, "notes": ["Our DFT code strained the relaxed crystal, in revPBE+D3."], "caution": "Some of these results are doubtful; see the notes after them.", "structure": {"cell": {"a": 5.953}, "sites": [["Sr", "4a", 0, 0, 0]], "relaxed_in": "revPBE+D3", "starting_structure": "a measured one from the Crystallography Open Database"}, "values": {"bulk_modulus_in_GPa": 11, "shear_modulus_in_GPa": 7, "Young's_modulus_in_GPa": 17}, "notes_on_the_results": {"notes": ["Elastic constants in GPa (atoms relaxed under strains of about 2%): C₁₁ = 14.0, C₁₂ = 10.2, C₄₄ = 14.8.", "A polycrystal, by Hill's mean: bulk modulus 11.5 GPa, shear modulus 6.8 GPa, Young's modulus 17.1 GPa, Poisson's ratio 0.25. The crystal is so anisotropic that the mean is only a rough guide, since Reuss's and Voigt's bounds put the shear modulus between 4.0 and 9.6 GPa."]}, "run_times": {"this_calculation": ["Our DFT code, revPBE+D3 relaxation in a fixed cell for the elastic constants, 2 runs (1 atom, 20×20×20 k-mesh, 1 step): 6 to 7 s each on 4 vCPUs (AMD EPYC)."]}}